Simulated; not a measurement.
{"formula": "Na4B2O5", "space_group": "C2/c", "property": "electronic permittivity and Born charges", "method": {"name": "HSE06 perturbation theory, with the ions held, on the structure from r²SCAN", "program": "dft", "known_error": "In our tests of HSE06 on 19 crystals without moments, the electronic permittivity was typically 2% from the measured one, and at worst 35% too low."}, "notes": ["The indices and the reflectance, at normal incidence, hold well below the gap and above the vibrations, and the polarisability is by Clausius and Mossotti's relation. A single permittivity is a mean over directions, and the single index and the reflectance follow from the mean electronic permittivity. The principal indices are listed lowest first, and the birefringence is their spread.", "Tensors have x along a and y in the plane of a and b, and a Born tensor is that of the atom at its site's listed position, with a row for each direction of the field. An element's sites are numbered in the structure's order.", "The structure's stability wasn't tested in HSE06.", "The remaining notes are on the crystal's structure and ground state.", "The gap in r²SCAN is typically 20 to 30% too narrow, by our tests."], "structure": {"cell": {"a": 10.605, "b": 7.965, "c": 6.213, "beta": 110.46}, "sites": [["Na", "8f", 0.133, 0.0368, 0.4226], ["Na", "8f", 0.1417, 0.3267, 0.7734], ["B", "8f", 0.0914, 0.3377, 0.1669], ["O", "4e", 0, 0.4279, 0.25], ["O", "8f", 0.0452, 0.197, 0.0397], ["O", "8f", 0.2167, 0.4021, 0.2152]], "relaxed_in": "r²SCAN", "starting_structure": "a measured one from the Crystallography Open Database"}, "values": {"electronic_permittivity": 2.3, "refractive_index": 1.52, "principal_refractive_indices": [1.492, 1.514, 1.545], "birefringence": 0.053, "reflectance_below_the_gap": 0.042, "electronic_polarisability_Å3_per_formula_unit": 8.88, "electronic_permittivity_tensor": [[2.38, 0, -0.02], [0, 2.29, 0], [-0.02, 0, 2.23]], "born_charges_e": [{"site": "Na1", "mean": 1.08, "tensor": [[1.07, -0.05, 0.03], [-0.05, 1.13, -0.04], [0.01, -0.07, 1.03]]}, {"site": "Na2", "mean": 1.03, "tensor": [[1.01, -0.11, 0], [-0.08, 1.0, -0.04], [0, -0.02, 1.09]]}, {"site": "B", "mean": 1.83, "tensor": [[2.58, 0.01, -0.1], [0.14, 1.75, 0.77], [-0.12, 0.88, 1.15]]}, {"site": "O1", "mean": -1.58, "tensor": [[-2.33, 0, 0.53], [0, -1.34, 0], [0.63, 0, -1.08]]}, {"site": "O2", "mean": -1.57, "tensor": [[-1.4, -0.05, -0.03], [-0.09, -1.84, -0.42], [-0.03, -0.49, -1.48]]}, {"site": "O3", "mean": -1.58, "tensor": [[-2.1, -0.3, -0.15], [-0.32, -1.37, -0.14], [-0.18, -0.17, -1.26]]}]}, "ground_state": {"method": "r²SCAN", "program": "dft", "energy_above_hull_meV_per_atom": 0, "magnetic_order": "none"}, "run_times": {"this_property": ["HSE06 single point (22 atoms, 12 k-points): 13 s on 16 vCPUs (AMD EPYC).", "HSE06 DFPT permittivity and Born charges with their ground state (22 atoms, 12 k-points, further k-points of its own for the field's response): 57 s on 16 vCPUs (AMD EPYC).", "Together these used 19 vCPU-minutes."]}}